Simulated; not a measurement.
{"property": "capture of carriers at a defect's level", "host": "Hf₀.₅Zr₀.₅O₂ in hafnia's polar orthorhombic form, with Hf and Zr in alternate (001) planes", "formula": "HfZrO4", "space_group": "Pc", "defect": "Mg on a site of Hf next to N on a site of O", "symbol": "Mg_Hf–N_O", "level": "(0/-1)", "lies_on": "site 2 of O's 4 kinds (2 Hf and 1 Zr at a mean 2.11 Å in the crystal)", "series": ["Capture at the levels of Mg_Hf–N_O in Hf₀.₅Zr₀.₅O₂ in hafnia's polar orthorhombic form, with Hf and Zr in alternate (001) planes", "Capture at the (0/-1) level of Mg_Hf in Hf₀.₅Zr₀.₅O₂ in hafnia's polar orthorhombic form, with Hf and Zr in alternate (001) planes, alone and with a neighbouring defect", "Capture at the (0/-1) level of N_O in Hf₀.₅Zr₀.₅O₂ in hafnia's polar orthorhombic form, with Hf and Zr in alternate (001) planes, alone and with a neighbouring defect"], "method": "Every value is calculated by DFT, and not measured, in our plane-wave PAW DFT code. Each is under its method's name: the screened hybrid HSE06; DD-r²SCAN, which is r²SCAN with a share of 1/ε∞ = 0.205 of unscreened exact exchange; the middle-range hybrid HISS; or plain r²SCAN, whose gap is too narrow. The cell has 144 sites, on r²SCAN's lattice, with one mean-value k-point and smooth cutoffs centred on 510 eV (HSE06 and HISS) and 540 eV (DD-r²SCAN and r²SCAN). Each charge's start came from a search of many sites, shapes and spins in r²SCAN and HSE06, on an earlier build. HSE06 relaxed those starts. To find two states that a downhill path joins, one charge's structure is then given the other charge and relaxed. Each method relaxed both states at those spins, and followed each along the line through the minima, with closed shells kept unpolarised. Lower electronic states were searched for at both minima's structures, and not at the other points. The points take a looser SCF tolerance than the default, which moved a test's energy by under 0.2 meV. Where the carrier leaves its orbital on the defect, the difference of the two curves is extended as a straight line. Levels have Kumagai and Oba's correction (Phys. Rev. B 89, 195205), and count from that method's own band edges. The ions beyond the cell are added, as a second vibration that a point charge displaces, to the relaxation energies, Huang–Rhys factors, light, barriers and cross-sections. Cross-sections follow Alkauskas, Yan and Van de Walle (Phys. Rev. B 90, 075202), on each method's anharmonic curves. All take HSE06's electron–phonon coupling with the bands within 26 meV of the edge, uncorrected for the cell's charge, and a point charge's Sommerfeld factor at HSE06's harmonic mean mass. That analysis is by our own code. There is no spin–orbit coupling, dispersion term, vibrational entropy or narrowing of the gap by vibrations.", "lab_check": {"result": "This kind missed most of the marks that were set before it was compared with measurements. Only its levels passed. The figures are HSE06's, mostly for Si, Ge and GaN, and no gate oxide or silicon nitride was checked.", "levels": "Passed in HSE06 and DD-r²SCAN, and missed in the other two. 55 of 57 were found, and missed by 0.13 eV on average (10% of the gap), and by up to 0.67. DD-r²SCAN's missed by 0.13, HISS's by 0.18 and r²SCAN's by 0.28. Differences within a host missed by 0.14 eV, which is 90% of their mean size, though those over 0.2 eV had the right sign in 93% of pairs. The only three in oxides (Ga₂O₃ and ZnO) were all about 0.4 eV too shallow (34 to 71% of their depth). HSE06's gaps of GaN and AlN are 8% too narrow, and the other hybrids' 5 to 16% too wide. Oxides' gaps may be further off.", "relaxation_energies": "Missed. 20 were too large by 0.17 eV on average (53% of the measured mean), as an offset and not a factor, and the other hybrids' were larger still. In GaN about 0.07 eV of that comes from how the measured ones are defined. Changes within a host were good to 28%, and those over 0.1 eV had the right sign in 96% of pairs. Ten phonon energies were 37% too low, largely as they leave out the ions beyond the cell.", "light": "Missed. All 16 energies were too low, by 0.45 eV on average (17%; DD-r²SCAN's missed by 12% and HISS's by 11%) and by up to 1.3 in ZnO, though changes over 0.2 eV within a host all had the right sign. Ten widths in GaN were within 11% on average, but their order was unreliable.", "cross_sections": "Missed badly. 30 of 44 got a value. The 16 that release under three times their relaxation energy were off by a median factor of 10, and by up to 10⁵. The other 14 were off by a median factor of about 6,000, and by up to 10¹⁰ or more, nearly all too low, as were all 7 at attractive centres.", "barriers": "Missed. The cross-sections' own had a value for only 11, which missed by 0.02 eV on average, or as much as their size. Of the 16 classical barriers on the curves, 8 were under 0.1 eV, and the rest were 0.12 to 2.3 eV. So a high barrier or a small cross-section here doesn't show that the real capture is slow."}, "known_error": "A random sample, of 69 levels of 25 defects, was repeated in HSE06 in a cell about twice as large, at one k-point. In gaps over 2 eV the levels moved by 0.3% of the gap on average, the relaxation energies by 1.5% of their mean and the barriers by 5% of theirs. In narrower gaps those were 1.3%, 7% and 27%, the last mostly in a few cases. Cross-sections typically moved under twofold, but at worst by over 10⁵ (in Ge). By the later, fuller set of those repeats, about one in nine distances between the minima, and one in seven Huang–Rhys factors, moved by 10% or more. Searching 26 crossings in all coordinates changed their barriers by about 20% of their mean, and lowered 5 by over 0.1 eV. In a small cell, VASP's HSE06 repeated 172 sums of the two relaxation energies to 0.3% of their mean in the wider gaps, and to 0.5% in the narrower. In one more it ended in another electronic state, and was 55% higher. A barrier that rests on an extended curve is rough. Searching 61 defects again, with three times the random moves, found a lower state at 7 of their 183 stable charges (4%).", "definitions": "Q is the mass-weighted distance along the straight line from the higher charge's minimum (x = 0) to the lower's (x = 1). A charge's relaxation energy is its energy at the other's structure above its own minimum. Its phonon energy is from the cell's curvature along Q about that minimum, and its Huang–Rhys factor counts the phonons in its relaxation. A barrier on the curves is the least classical energy at which the two states meet, with the carrier at its band's edge. Tunnelling or a crossing off the line can make a real activation energy far lower, and a repulsive centre's field adds to it. Marcus's is (released − λ)²/4λ, for the mean relaxation energy λ, where the two are within twofold. A capture is inverted if it releases more than the final charge's relaxation energy. Light's energies are vertical ones, between the level and that band's edge. They're given where they lie in the gap and both charges keep the carrier on the defect, and don't show that it glows. A width is at half height, for a Gaussian. It takes one vibration along the line for all those in the cell, and so is narrower than they would give wherever soft and stiff ones both take part. A cross-section is for direct capture by many phonons alone, into one final structure, and is the coefficient over √(3kT/m), with the density-of-states mass. It leaves out capture through excited or hydrogen-like states, other vibrations, Auger capture and light, so a real one can be far larger. The carrier is taken to be in its band, though many oxides trap holes by themselves. A host's atom between the sites, with an empty site beside it, has sometimes just swung aside by about 1 Å, with its bonds whole. A small v is a vacancy.", "notes_with_values_in_HSE06_unless_they_name_another_method": ["In this host HSE06 traps a hole with no defect, about 0.35 eV from its band's edge. So a defect binds one only by as much as its level is deeper than that."], "band_gap_eV": {"HSE06": 5.62, "DD-r²SCAN": 6.33, "HISS": 6.49, "r²SCAN": 4.47}, "level_above_valence_band_eV": {"HSE06": 2.5, "DD-r²SCAN": 2.9, "HISS": 3.16, "r²SCAN": 1.7}, "distance_between_the_minima_u½Å": {"HSE06": 3.01, "DD-r²SCAN": 3.02, "HISS": 3.01, "r²SCAN": 2.9}, "longest_move_of_an_atom_Å": {"HSE06": 0.17, "DD-r²SCAN": 0.17, "HISS": 0.17, "r²SCAN": 0.17}, "part_of_each_relaxation_energy_from_ions_beyond_the_cell_eV": 0.29, "states": [{"charge": 0, "net_spin_μB": 1, "structure_in_HSE06": "One N lies 0.44 Å from a 3-fold site of O, with 1 O at 1.36 Å, 1 Hf at 2.20 Å, 2 Zr at 2.30 to 2.80 Å and 1 Mg at 2.43 Å. One Mg lies 0.36 Å from a 7-fold site of Hf, with 6 O at 1.95 to 2.29 Å and 1 N at 2.43 Å. One O lies between the sites, with 1 N at 1.36 Å, 1 Mg at 2.01 Å, 1 Zr at 2.24 Å and 3 O at 2.59 to 2.84 Å. A 3-fold site of O is empty, 2.37 Å from the N, 2.34 Å from the Mg and 1.03 Å from the O.", "relaxation_energy_eV": {"HSE06": 1.37, "DD-r²SCAN": 1.41, "HISS": 1.48, "r²SCAN": 1.23}, "phonon_energy_meV": {"HSE06": 32, "DD-r²SCAN": 33, "HISS": 34, "r²SCAN": 32}, "Huang_Rhys_factor": {"HSE06": 37.0, "DD-r²SCAN": 37.0, "HISS": 39.0, "r²SCAN": 33.0}}, {"charge": -1, "net_spin_μB": 0, "structure_in_HSE06": "One N lies 0.49 Å from a 3-fold site of O, with 1 O at 1.48 Å, 1 Hf at 2.11 Å, 2 Zr at 2.17 to 2.67 Å and 1 Mg at 2.29 Å. One Mg lies on a 7-fold site of Hf, with 6 O at 1.97 to 2.48 Å and 1 N at 2.29 Å. Those two atoms are 2.29 Å apart. Of the host's other atoms, these have drawn apart: Hf–O from 2.14 to 3.11 Å.", "relaxation_energy_eV": {"HSE06": 1.31, "DD-r²SCAN": 1.35, "HISS": 1.4, "r²SCAN": 1.22}, "phonon_energy_meV": {"HSE06": 31, "DD-r²SCAN": 32, "HISS": 32, "r²SCAN": 31}, "Huang_Rhys_factor": {"HSE06": 36.0, "DD-r²SCAN": 37.0, "HISS": 38.0, "r²SCAN": 34.0}}], "electron_capture": {"reaction": "Mg_Hf–N_O(0) + e⁻ → Mg_Hf–N_O(-1)", "centre": "neutral", "energy_released_eV": {"HSE06": 3.12, "DD-r²SCAN": 3.43, "HISS": 3.33, "r²SCAN": 2.76}, "Marcus's_barrier_eV": {"HSE06": 0.59, "DD-r²SCAN": 0.77, "HISS": 0.63, "r²SCAN": 0.48}, "emitted_light_eV": {"HSE06": 1.81, "DD-r²SCAN": 2.08, "HISS": 1.94, "r²SCAN": 1.54}, "its_width_at_0_K_eV": {"HSE06": 0.54, "DD-r²SCAN": 0.55, "HISS": 0.56, "r²SCAN": 0.53}, "absorbed_light_that_frees_the_carrier_eV": {"HSE06": 4.49, "DD-r²SCAN": 4.84, "HISS": 4.81, "r²SCAN": 4.0}, "doubts_on_the_cross_section": "With the coupling at Mg_Hf–N_O(0) instead, HSE06 gives 1.6e-23 cm².", "direct_multiphonon_cross_section_at_300_K_cm²": {"HSE06": 2.9e-22, "DD-r²SCAN": 3.8e-24, "HISS": 9.3e-23, "r²SCAN": 1.1e-20}, "its_range_among_the_hybrids_in_decades": 1.9, "in_HSE06": {"coupling_eV_per_u½Å": 0.015, "coupling_taken_at": "Mg_Hf–N_O(-1)", "Sommerfeld_factor_at_300_K": 1.0, "coefficient_at_300_K_cm³_per_s": 2.6e-15, "cross_section_cm²": {"150 K": 2.4e-23, "450 K": 3.8e-21}, "its_activation_energy_near_300_K_eV": 0.14}}, "hole_capture": {"reaction": "Mg_Hf–N_O(-1) + h⁺ → Mg_Hf–N_O(0)", "centre": "attractive", "energy_released_eV": {"HSE06": 2.5, "DD-r²SCAN": 2.9, "HISS": 3.16, "r²SCAN": 1.7}, "barrier_rests_on_an_extended_curve_in": "HSE06, DD-r²SCAN and r²SCAN", "barrier_on_the_curves_eV": {"r²SCAN": 0.05}, "Marcus's_barrier_eV": {"HSE06": 0.25, "DD-r²SCAN": 0.42, "HISS": 0.52, "r²SCAN": 0.05}, "emitted_light_eV": {"HSE06": 1.13, "DD-r²SCAN": 1.49, "HISS": 1.68, "r²SCAN": 0.47}, "its_width_at_0_K_eV": {"HSE06": 0.56, "DD-r²SCAN": 0.57, "HISS": 0.59}, "absorbed_light_that_frees_the_carrier_eV": {"HSE06": 3.8, "DD-r²SCAN": 4.25, "HISS": 4.56, "r²SCAN": 2.93}, "doubts_on_the_cross_section": "An attractive centre often captures much faster through its hydrogen-like states. A value over 1.7e-14 cm² passes what s-wave scattering allows at 300 K, so it only shows that the capture is very fast.", "direct_multiphonon_cross_section_at_300_K_cm²": {"HSE06": 3.7e-16, "DD-r²SCAN": 6.1e-18, "HISS": 1.1e-18, "r²SCAN": 5.7e-14}, "its_range_among_the_hybrids_in_decades": 2.5, "in_HSE06": {"coupling_eV_per_u½Å": 0.029, "coupling_taken_at": "Mg_Hf–N_O(0)", "Sommerfeld_factor_at_300_K": 9.0, "coefficient_at_300_K_cm³_per_s": 2.7e-09, "cross_section_cm²": {"150 K": 1.5e-16, "450 K": 9.2e-16}, "its_activation_energy_near_300_K_eV": 0.05}}, "agreement_between_methods": {"the_level_lies": {"in the gap's lower half": "HSE06, DD-r²SCAN, HISS and r²SCAN"}, "the_lower_barrier_on_the_curves_is": {"the hole's": "HSE06, DD-r²SCAN, HISS and r²SCAN"}, "the_electron's_capture_is": {"inverted": "HSE06, DD-r²SCAN, HISS and r²SCAN"}, "the_hole's_capture_is": {"inverted": "HSE06, DD-r²SCAN, HISS and r²SCAN"}, "range_of_λ_among_the_hybrids_as_percent_of_its_mean": 7}, "atoms_in_HSE06": {"orbital_that_takes_the_carrier": "By Löwdin's projections at x = 0.5 and one k-point, which can make like atoms differ, it has 59% on N1 (mostly p) and 13% on O1 (mostly p), and 1% on the half of the atoms that is furthest from the defect.", "bonds_and_near_distances_that_change_most_Å_from_0_to_-1": ["O7–Mg1 2.286 → 2.476", "Zr2–O9 2.264 → 2.425", "N1–Mg1 2.429 → 2.288", "Zr1–N1 2.804 → 2.669", "Zr1–O1 2.239 → 2.107", "Zr2–N1 2.302 → 2.172"], "columns": "atom | place at x = 0, in Å from the defect's middle | move to x = 1, in Å | moments at x = 0 and 1, in μB | Bader charges likewise", "nearest_atoms": ["Mg1 | -0.20 -1.32 0.75 | 0.11 0.11 0.02 | 0.02 0.00 | 1.76 1.76", "O1 | -0.06 0.39 -0.28 | -0.16 0.06 0.00 | 0.18 0.00 | -0.89 -0.98", "O2 | -1.59 -2.07 1.89 | 0.04 0.02 -0.04 | 0.00 0.00 | -1.42 -1.42", "O3 | 1.11 -2.44 1.89 | 0.03 0.01 0.01 | 0.00 0.00 | -1.42 -1.42", "O4 | 0.96 -2.38 -0.71 | -0.02 -0.06 0.01 | 0.02 0.00 | -1.42 -1.43", "Hf1 | 2.55 1.80 0.62 | -0.09 -0.08 -0.04 | 0.03 0.00 | 2.74 2.72", "Zr1 | -0.37 1.70 -2.07 | 0.05 -0.03 0.07 | 0.03 0.00 | 2.73 2.72", "O5 | 0.40 -0.04 2.50 | 0.00 0.00 0.05 | 0.01 0.00 | -1.36 -1.37", "O6 | -1.72 2.78 -0.68 | -0.03 0.05 0.01 | 0.00 0.00 | -1.40 -1.40", "O7 | -1.78 -2.07 -0.72 | -0.03 -0.04 -0.04 | 0.00 0.00 | -1.39 -1.37", "Zr2 | 2.12 -1.06 -2.03 | -0.06 0.07 0.10 | 0.01 0.00 | 2.71 2.70", "Hf2 | -2.92 1.75 0.68 | 0.02 0.00 -0.01 | 0.00 0.00 | 2.74 2.74", "O8 | 0.92 2.75 -0.72 | -0.04 0.09 0.01 | 0.03 0.00 | -1.37 -1.38", "O9 | 3.75 -2.03 -3.26 | 0.03 -0.02 0.00 | 0.00 0.00 | -1.39 -1.38"]}, "curves_in_HSE06": {"columns": "x | Q in u½Å | the cell's energy in eV above its own minimum, of Mg_Hf–N_O(0) | of Mg_Hf–N_O(-1). Brackets mark a point that the curve leaves out, as one charge's electrons are changing their state there or before it, and a dash one that wasn't obtained.", "points": ["-1.45 | -4.36 | 2.610 | 5.924", "-1.08 | -3.24 | 1.409 | 4.312", "-0.72 | -2.15 | 0.608 | 2.967", "-0.35 | -1.06 | 0.145 | 1.862", "0.00 | 0.00 | 0.000 | 1.023", "0.25 | 0.75 | 0.070 | 0.579", "0.50 | 1.51 | 0.278 | 0.259", "0.75 | 2.26 | 0.618 | 0.065", "1.00 | 3.01 | 1.082 | 0.000", "1.37 | 4.12 | 1.966 | 0.143", "1.75 | 5.27 | (3.008) | 0.604", "2.14 | 6.44 | – | 1.405", "2.54 | 7.65 | – | 2.604"]}, "host_crystal": {"primitive_cell_Å": ["0.0000 5.0511 0.0000", "-0.0077 0.0000 5.0781", "5.2654 0.0000 -0.0080"], "supercell_matrix": [[-2, 1, -1], [1, -2, -1], [-1, -2, 1]], "nearest_image_Å": 12.5, "means_over_directions_in_r²SCAN": {"optical_permittivity": 4.88, "static_permittivity": 23.6, "mean_longitudinal_optical_phonon_meV": 83}, "masses_of_one_band_and_valley_in_HSE06": {"electron": {"density_of_states": 1.8, "harmonic_mean": 1.8}, "hole": {"density_of_states": 2.5, "harmonic_mean": 1.7}}}, "run_times": ["HSE06 relaxation and search for lower electronic states in our DFT code, 3 runs (144 atoms): 28 to 41 s each on one H100.", "HSE06 in our DFT code: both charges' relaxations, the points of both curves, and the searches for lower electronic states (144 atoms): 243 s on one H100.", "HSE06 relaxation of the perfect supercell, and band edges in the primitive cell, in our DFT code (144 atoms): 24 s on one H200.", "HSE06 electron–phonon couplings with the band edges in our DFT code (144 atoms): 170 s on one H100.", "DD-r²SCAN in our DFT code: both charges' relaxations, the points of both curves, and the searches for lower electronic states (144 atoms): 271 s on one H100.", "DD-r²SCAN relaxation of the perfect supercell, and band edges in the primitive cell, in our DFT code (144 atoms): 24 s on one H200.", "HISS in our DFT code: both charges' relaxations, the points of both curves, and the searches for lower electronic states (144 atoms): 314 s on one H100.", "HISS relaxation of the perfect supercell, and band edges in the primitive cell, in our DFT code (144 atoms): 34 s on one H200.", "r²SCAN in our DFT code: both charges' relaxations, the points of both curves, and the searches for lower electronic states (144 atoms): 915 s on 32 vCPUs (Intel Xeon 6975P-C).", "r²SCAN relaxation of the perfect supercell, and band edges in the primitive cell, in our DFT code (144 atoms): 17 s on 32 vCPUs (AMD EPYC)."]}